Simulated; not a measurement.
{"formula": "Pb4FeSb6S14", "space_group": "P2_1/c", "property": "a calculation that gave no result", "of": "the electronic and static permittivities, Born charges and optical vibrations at Γ", "method": {"name": "the dielectric response, starting from the crystal as relaxed in r²SCAN", "program": "our DFT code", "in_general": "Perturbation theory gives the electronic permittivity and, except in most magnets, the Born charges. Where it can't take the ground state's functional, another stands in. Harmonic vibrations give the ions' part. Against measurements, r²SCAN's electronic permittivity was typically 5% off (HSE06's 2%), at worst 31% high or 66% low, and the top frequency 3%. Across 120 crystals, r²SCAN's static permittivity was typically 4% off below 20, and 21% above. Our DFT code gives the electrons' response and force constants. A repeat uses VASP. Our own scripts take slopes where runs give only forces or Berry phases, impose symmetry and sum rules, find the modes, and apply Gonze and Lee's formulas."}, "notes": ["Its times may leave out other runs that it had begun."], "structure": {"cell": {"a": 4.095, "b": 19.409, "c": 15.75, "beta": 92.14}, "sites": [["Pb", "4e", 0.0403, 0.1387, 0.1792], ["Pb", "4e", 0.0717, 0.2438, 0.4207], ["Fe", "2a", 0, 0, 0], ["Sb", "4e", 0.3544, 0.6611, 0.8751], ["Sb", "4e", 0.3591, 0.5548, 0.1052], ["Sb", "4e", 0.3918, 0.0579, 0.8172], ["S", "4e", 0.0133, 0.6017, 0.5831], ["S", "4e", 0.0303, 0.0083, 0.2844], ["S", "4e", 0.0572, 0.1062, 0.4985], ["S", "4e", 0.1039, 0.2027, 0.7172], ["S", "4e", 0.4107, 0.7304, 0.4538], ["S", "4e", 0.4382, 0.6617, 0.1869], ["S", "4e", 0.4726, 0.5449, 0.4064]], "relaxed_in": "r²SCAN", "starting_structure": "a measured one from the Crystallography Open Database"}, "notes_on_the_results": {"notes": ["It was stopped before it finished."]}, "run_times": {"this_calculation": ["Our DFT code, r²SCAN single point with Berry-phase polarisation, 6 runs (50 atoms, 54 k-points, spin-polarised): 41 to 52 min each on 32 vCPUs (AMD EPYC), summing to 4.5 h.", "Our DFT code, r²SCAN single point with Berry-phase polarisation, 70 runs (50 atoms, 54 k-points, spin-polarised): 30 min to 2.6 h each on 16 vCPUs, summing to 70 h.", "Our DFT code, r²SCAN single point with Berry-phase polarisation, with its SCF unconverged, 59 runs (50 atoms, 54 k-points, spin-polarised): 33 min to 1.8 h each on 16 vCPUs, summing to 61 h.", "Our DFT code, HSE06 single point (50 atoms, 8 k-points, spin-polarised): 5.2 min on 16 vCPUs (AMD EPYC).", "Our DFT code, PBEsol+U single point, 3 runs (50 atoms, spin-polarised): from 40 s (8 k-points) to 1.8 min (40 k-points) on 16 vCPUs, summing to 3.1 min.", "Our DFT code, r²SCAN finite-difference Γ-point phonons with their ground state, with its SCF unconverged (50 atoms, 20 k-points, spin-polarised): 16 min on 16 vCPUs (Intel Xeon).", "Our DFT code, PBEsol+U search for the lowest filling of the orbitals (50 atoms, 4 k-points, spin-polarised, light settings): 47 s on 16 vCPUs (AMD EPYC).", "Our DFT code, r²SCAN finite-difference Γ-point phonons with their ground state (50 atoms, 20 k-points, spin-polarised): 9.1 h on 16 vCPUs (Intel Xeon).", "Our DFT code, PBEsol+U relaxation (50 atoms, 8 k-points, spin-polarised, 11 steps): 1.7 min on 16 vCPUs (AMD EPYC).", "Our DFT code, PBEsol+U single point with band energies, 2 runs (50 atoms, 40 k-points, spin-polarised): 76 s (bands at 36 k-points) and 2.2 min (bands at 43 k-points) on 16 vCPUs.", "Together these used 2398 vCPU-hours."]}}